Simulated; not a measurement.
{"formula": "BaLuAgTe3", "space_group": "Cmcm", "property": "relaxed structure and formation energy", "method": {"name": "r²SCAN+rVV10", "program": "dft"}, "notes": ["A learned potential took the relaxation's first steps, and DFT finished it. No distortion of lower symmetry was looked for, except any that an order of spins or orbitals brings, so the crystal may be unstable against one.", "The values with spin–orbit coupling rest on a further run, with no atom moved. All the others leave it out.", "The hull is built from a list of measured and predicted phases of these elements, in the same method. Most of those were relaxed by a learned potential and then loosely by DFT, which in a few left the potential's cell as it was.", "In our tests the cohesive energies of 22 transition metals missed by 0.4 eV per atom on average, and a compound carries its elements' errors in proportion.", "A label such as Te1 counts that element's sites, in the structure's order.", "Our list of phases has no other structure of this formula, so none was compared.", "r²SCAN+rVV10 puts Cu's and Ag's filled d levels too high, so such a compound's gap is typically 0.6 to 1.1 eV too narrow, and can close.", "With spin–orbit coupling a gap in r²SCAN+rVV10 is usually too narrow, so it needn't be nearer the real one than the gap without."], "values": {"formation_energy_eV_per_atom": -1.422, "energy_above_hull_meV_per_atom": 0, "cohesive_energy_eV_per_atom": 4.34, "band_gap_eV": 0.99, "gap_is_direct": false, "least_direct_gap_eV": 1.32, "density_g_per_cm3": 7.1, "volume_Å3_per_atom": 31.3, "magnetic_order": "none", "formation_energy_with_spin_orbit_eV_per_atom": -1.413, "band_gap_with_spin_orbit_eV": 0.76, "least_direct_gap_with_spin_orbit_eV": 1.12, "dimensions_of_bonding": 3, "is_polar": false, "nearest_neighbours_Å": {"Ag–Te": 2.77, "Lu–Te": 3.06, "Ba–Te": 3.46}, "neighbours": {"Ag": "4 Te (2 at 2.77 and 2 at 2.78 Å) and 4 Lu at 3.63 Å [AgTe₄ tetrahedron]", "Ba": "8 Te (2 at 3.46, 4 at 3.57 and 2 at 3.79 Å)", "Lu": "6 Te (2 at 3.06 and 4 at 3.07 Å) and 4 Ag at 3.63 Å [LuTe₆ octahedron, angles 85 to 95°]", "Te1": "2 Ag at 2.78 Å, 2 Lu at 3.06 Å and 2 Ba at 3.46 Å", "Te2": "1 Ag at 2.77 Å, 2 Lu at 3.07 Å and 3 Ba (2 at 3.57 and 1 at 3.79 Å)"}, "shortest_distances_of_other_pairs_Å": {"Ag–Ba": 3.85}, "lowest_mixture_of_other_formulas": [{"formula": "BaLu2Te4", "space_group": "Pnma", "share_of_atoms": 0.583, "formation_energy_eV_per_atom": -1.754, "structure_is_from": "the Materials Project"}, {"formula": "BaAg2Te2", "space_group": "Pnma", "share_of_atoms": 0.417, "formation_energy_eV_per_atom": -0.917, "structure_is_from": "the Materials Project"}], "energy_above_that_mixture_meV_per_atom": -17}, "structure": {"cell": {"a": 4.464, "b": 14.886, "c": 11.302}, "sites": [["Ag", "4c", 0, 0.4667, 0.25], ["Ba", "4c", 0, 0.7562, 0.25], ["Lu", "4a", 0, 0, 0], ["Te", "4c", 0, 0.0785, 0.25], ["Te", "8f", 0, 0.3625, 0.0468]], "relaxed_in": "r²SCAN+rVV10", "before_relaxation": {"source": "a calculated one from the Open Quantum Materials Database", "space_group": "Cmcm", "cell": {"a": 4.488, "b": 15.075, "c": 11.385}, "sites": [["Ag", "4c", 0, 0.465, 0.25], ["Ba", "4c", 0, 0.7567, 0.25], ["Lu", "4a", 0, 0, 0], ["Te", "4c", 0, 0.0781, 0.25], ["Te", "8f", 0, 0.3629, 0.0455]]}}, "notes_on_the_results": {"notes": ["Through its 4 Te, Ag shares edges with 3 Ba and 4 Lu, and corners with 2 Ag (Ag–Te–Ag 107°) and 4 Ba. Through its 8 Te, Ba shares faces with 2 Ba, edges with 3 Ag, 4 Ba and 6 Lu, and corners with 4 Ag and 4 Lu. Through its 6 Te, Lu shares edges with 4 Ag, 6 Ba and 2 Lu, and corners with 4 Ba and 2 Lu (Lu–Te–Lu 135°).", "The formation energy is relative to fcc Ag, bcc Ba, hcp Lu (ferromagnetic in r²SCAN+rVV10, unlike the real metal; the moments lower that metal by about 25 meV per Lu atom) and trigonal Te.", "The relaxed crystal is itself among the listed phases, one built by analogy with a form of BaYAgTe₃.", "No moments survive from a start with parallel spins.", "The band gap is indirect, from Γ to the zone-boundary point k = (0, 1, 0). The least direct gap lies at the zone-boundary point k = (0, 1, 0). Here k is in the reciprocal axes of the conventional cell."], "on_the_method": {"known_error": "On compounds with a large volume per atom in our tests, it missed measured formation enthalpies by 0.06 eV per atom and volumes by 1.7% on average. Its competing phases and elements may have used any of our builds. Put on one zero, their energies agreed within 0.13 meV per atom in nine of ten, but about one magnetic run in fifty ended in another state."}}, "run_times": {"relaxation_and_ground_state": ["The learned potential PET-MAD, first guess at the structure, which DFT may not use (12 atoms): 14 s on 4 vCPUs (AMD EPYC).", "r²SCAN+rVV10 single point, 3 runs (12 atoms): from 24 s (48 k-points) to 38 s (120 k-points) on 4 vCPUs (Intel Xeon), summing to 93 s.", "r²SCAN+rVV10 relaxation (12 atoms, 24 k-points, 5 steps): 39 s on 4 vCPUs (Intel Xeon).", "r²SCAN+rVV10 relaxation (12 atoms, 81 k-points, 2 steps): 15 s on 16 vCPUs (Intel Xeon).", "r²SCAN+rVV10 single point with band energies, 2 runs (12 atoms, 81 k-points): 13 s (bands at 17 k-points) and 33 s (bands at 82 k-points) on 16 vCPUs (Intel Xeon).", "r²SCAN+rVV10+SOC single point with band energies, 2 runs (12 atoms, 48 k-points): 28 s (bands at 9 k-points) and 32 s (with a search for the band edges over many further k-points) on 16 vCPUs (Intel Xeon).", "Together these used 42 vCPU-minutes."]}}